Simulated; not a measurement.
{"formula": "TiN", "space_group": "Fm-3m", "property": "the optical frequencies, with the atoms that move in each", "method": {"name": "lattice dynamics at Γ, starting from the crystal as relaxed in revTPSS", "program": "VASP 6.6.1", "run_in": "revTPSS", "as_run": ["VASP calculated the vibrations at Γ from displacements in revTPSS, for the relaxed crystal."], "in_general": "The harmonic frequencies at the zone centre of the primitive cell are calculated in the ground state's own method and magnetic order, for a metal or an insulator. They leave out the longitudinal shift, anharmonicity and the rest of the zone, so they can't show that a crystal is stable. Against 15 or more crystals' measurements, r²SCAN's and HSE06's highest frequency was typically 2 or 3% off, more if soft. Our DFT code gives the force constants, or VASP the forces on displaced atoms, from which our own scripts take them. The scripts impose the crystal's symmetry and the acoustic sum rule, and find the modes."}, "notes": ["VASP calculated the vibrations at Γ from displacements in revTPSS, for the relaxed crystal."], "values": {"lowest_optical_vibration_at_Γ_in_cm⁻¹": 545, "highest_vibration_at_Γ_without_the_longitudinal_shift_in_cm⁻¹": 545}, "structure": {"cell": {"a": 4.231}, "sites": [["Ti", "4a", 0, 0, 0], ["N", "4b", 0.5, 0.5, 0.5]], "relaxed_in": "revTPSS", "starting_structure": "a measured one from the Crystallography Open Database"}, "notes_on_the_results": {"notes": ["Optical vibrations at Γ in cm⁻¹: 545 (×3). Its kinetic energy is 77% N and 23% Ti.", "Each element's frequency in cm⁻¹, if one of its atoms moved in every primitive cell, all in step, with the other atoms held, as a root mean square over sites and directions: Ti 259 and N 479. That leaves out the forces between an atom and its own copies, the nearest 3.0 Å away, so an atom that moved alone could be far faster. The root mean square of all the frequencies at Γ, with the three acoustic ones as zero, is 385 cm⁻¹."]}, "run_times": {"this_calculation": ["VASP, revTPSS forces in one displaced cell for Γ phonons, 2 runs (2 atoms, 22×22×22 k-mesh): 56 to 57 s each on 16 vCPUs (AMD EPYC)."]}}